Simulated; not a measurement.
{"formula": "Rb2RuI2Cl4", "space_group": "C2/m", "property": "effective masses", "method": {"name": "r²SCAN+rVV10 without spin–orbit coupling or phonons, as the bare bands' conductivity masses, averaged over each edge's carriers at 300 K", "program": "The DFT code and BoltzTraP2 26.3.1", "known_error": "We have no test on magnets or on bands as narrow as its holes', whose masses depend strongly on the functional, and whose real carriers often hop as small polarons."}, "notes": ["A carrier's mass is the harmonic mean over directions.", "The distance to the next band is the least at one k-point, among the states within 0.1 eV of the edge.", "Spin–orbit coupling on its heavy atoms can change the masses markedly.", "The moments are held in their order, which a real crystal may have lost at 300 K. Another order, even of nearly the same energy, can halve or double a heavy mass.", "Values are capped at 50 mₑ. A heavier mass is only rough, and the interpolation's noise can make it far too light.", "The remaining notes are on the crystal's structure and ground state.", "The ground state's two gaps alone don't show whether spin–orbit coupling has inverted the bands.", "Without a U, the gap in r²SCAN+rVV10 of a compound with moments on an open d shell can be several times too narrow.", "The magnetic orders were compared without spin–orbit coupling, which is strong on Ru, and can change which is lowest.", "r²SCAN+rVV10 can choose the wrong magnetic order, or give one to a crystal that really has none."], "caution": "Some of these results are doubtful; see the notes after them.", "structure": {"cell": {"a": 12.399, "b": 7.442, "c": 7.506, "beta": 126.48}, "sites": [["Rb", "4i", 0.2519, 0, 0.7718], ["Ru", "2a", 0, 0, 0], ["I", "4i", 0.2698, 0, 0.3007], ["Cl", "8j", 0.0157, 0.223, 0.7965]], "relaxed_in": "r²SCAN+rVV10", "starting_structure": "a calculated one from the Alexandria database"}, "values": {"electron_mass_mₑ": 2.0, "electron_masses_by_direction_mₑ": {"at 16° from the normal to the ab plane": 0.9, "along b": 2.5, "at 16° from a": "over 50"}, "electron_density_of_states_mass_mₑ": 2.3, "effective_density_of_conduction_states_at_300_K_per_cm3": 8.6e+19, "distance_to_the_next_conduction_band_of_its_spin_eV": 0.09, "hole_mass_mₑ": 5.8, "hole_masses_by_direction_mₑ": {"at 15° from the normal to the ab plane": 3.1, "along b": 5.9, "at 15° from a": 31}, "hole_density_of_states_mass_mₑ": 6.7, "effective_density_of_valence_states_at_300_K_per_cm3": 4.3e+20, "distance_to_the_next_valence_band_of_its_spin_eV": 0.38}, "ground_state": {"method": "r²SCAN+rVV10", "program": "dft", "energy_above_hull_meV_per_atom": 25, "magnetic_order": "antiferromagnetic", "kind_of_order_is_decided_in_this_method": false}, "notes_on_the_results": {"notes": ["Electrons: 0.90 mₑ at 16° from the normal to the ab plane, 2.49 along b and 51 at 16° from a, with a harmonic mean of 1.95. Their density-of-states mass, with all bands and valleys, is 2.27 mₑ. At the edge's own wavevector, the next band of its spin lies 0.19 eV higher. Among the states within 0.1 eV of the edge, that vertical distance falls to about 0.09 eV.", "The gap of these bands, 0.24 eV, is well under HSE06's, 1.39, so their edges may be other states than the real ones, or have other shapes.", "The magnetic cell is twice as large as the crystal's primitive cell. That folds the bands, so the next band can be the same one, brought from another wavevector.", "The remaining notes are on the crystal's structure and ground state.", "The crystal's relaxation began in space group I4/mmm with 9 atoms in the primitive cell, and didn't keep that symmetry.", "The magnetic order is undecided, since the lowest states are too close to rank with confidence."]}, "run_times": {"this_property": ["r²SCAN+rVV10 single point with band energies, 6 runs (18 atoms, 256 k-points, spin-polarised): from 93 s (bands at 1 k-point) to 3.8 min (bands at 246 k-points) on 16 vCPUs (Intel Xeon), summing to 19 min.", "BoltzTraP2, band interpolation and Boltzmann transport (18 atoms, 10 bands, 385 irreducible k-points): 3 s on 4 vCPUs (AMD EPYC).", "Together these used 5.0 vCPU-hours."]}}